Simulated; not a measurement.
{"formula": "C4H5NO2S2", "space_group": "P2_12_12_1", "property": "band gap", "method": {"name": "HSE06, without phonons or spin–orbit coupling, but for the values that name the coupling", "program": "dft", "known_error": ""}, "notes": ["HSE06's band edges were sought on its k-mesh, at points where the ground state's bands lie at or near their edges, and where its own levels pointed to a narrower gap. So a place that symmetry doesn't fix is usually taken from those bands, and is only rough.", "Coordinates of k are in the reciprocal axes of the conventional cell."], "structure": {"cell": {"a": 4.928, "b": 7.615, "c": 15.862}, "sites": [["C", "4a", 0.0284, 0.1869, 0.1266], ["C", "4a", 0.0919, 0.1793, 0.2214], ["C", "4a", 0.1753, 0.0589, 0.6315], ["C", "4a", 0.1764, 0.3412, 0.0862], ["H", "4a", 0.0795, 0.6276, 0.243], ["H", "4a", 0.0857, -0.0016, 0.0295], ["H", "4a", 0.1493, 0.5875, 0.0734], ["H", "4a", 0.1894, 0.7026, 0.3837], ["H", "4a", 0.1475, 0.3063, 0.2477], ["O", "4a", 0.0357, 0.4884, 0.0932], ["O", "4a", 0.0998, 0.6702, 0.5547], ["N", "4a", 0.1252, 0.0235, 0.0912], ["S", "4a", 0.0104, 0.7257, 0.9054], ["S", "4a", 0.1216, 0.9705, 0.7316]], "relaxed_in": "r²SCAN+rVV10", "starting_structure": "a measured one from the Crystallography Open Database"}, "values": {"band_gap_eV": 3.98, "gap_type": "indirect", "valence_top_at": "Γ", "conduction_bottom_at": "near k = (0.37, 0, 0)", "least_direct_gap_eV": 4.01, "least_direct_gap_at": "Γ", "band_gap_with_spin_orbit_eV": 3.97}, "ground_state": {"method": "r²SCAN+rVV10", "program": "dft", "energy_above_hull_meV_per_atom": 174, "band_gap_eV": 3.13, "magnetic_order": "none"}, "notes_on_the_results": {"notes": ["The gap with spin–orbit coupling is HSE06's, less the 0.01 eV that the coupling takes from the gap in r²SCAN on this structure.", "The remaining notes are on the crystal's structure and ground state.", "Its volume ends 6% smaller than in the measured structure from which it began. The calculation leaves out thermal and zero-point expansion."]}, "run_times": {"this_property": ["HSE06 single point with band energies (56 atoms, 8 k-points, bands at 5 k-points): 28 s on 16 vCPUs (AMD EPYC).", "r²SCAN single point, 2 runs (56 atoms): 8 s (24 k-points) and 17 s (64 k-points) on 16 vCPUs.", "r²SCAN single point with band energies, 2 runs (56 atoms, 24 k-points): 9 s (bands at 11 k-points) and 20 s (bands at 49 k-points) on 16 vCPUs (AMD EPYC).", "r²SCAN+SOC single point with band energies (56 atoms, 24 k-points, with a search for the band edges over many further k-points): 83 s on 16 vCPUs (AMD EPYC).", "Together these used 44 vCPU-minutes.", "Of these, the runs added for a study of the band edges with spin–orbit coupling (methods run: r²SCAN, r²SCAN+SOC) used 37 vCPU-minutes.", "A calculation may also rest on runs that weren't added for it."]}}